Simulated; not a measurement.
{"formula": "Rb3Y3NpTe8", "space_group": "R-3m", "property": "band gap", "method": {"name": "HSE06, without phonons or spin–orbit coupling", "program": "dft", "known_error": "We have no test on such magnets, and in our tests on four magnetic dioxides of actinides HSE06 missed the measured gap by 0.3 eV on average."}, "notes": ["The least direct gap is taken within one spin.", "Spin–orbit coupling, which is left out, splits a partly filled f shell, and may change this gap markedly.", "Coordinates of k are in the reciprocal axes of the conventional cell.", "The remaining notes are on the crystal's structure and ground state.", "A partly filled 5f shell has several states in r²SCAN, and a calculation can end in one that is up to 0.1 eV per atom above the lowest, with another gap and another ranking of the magnetic orders.", "The ground state's moments on neptunium are the spins alone, without the orbital moments that spin–orbit coupling brings. The real moments on neptunium, and their order, may be quite different, or they may vanish.", "r²SCAN+rVV10 can choose the wrong magnetic order, or give one to a crystal that really has none."], "caution": "The crystal's structure or ground state is in some doubt; see the notes after the results.", "structure": {"cell": {"a": 8.841, "c": 25.82}, "sites": [["Rb", "9d", 0.5, 0, 0.5], ["Y", "9e", 0.5, 0, 0], ["Np", "3a", 0, 0, 0], ["Te", "6c", 0, 0, 0.2662], ["Te", "18h", 0.1663, 0.8337, 0.0672]], "relaxed_in": "r²SCAN+rVV10", "starting_structure": "a calculated one from the Alexandria database"}, "values": {"band_gap_eV": 1.29, "gap_type": "between opposite spins", "valence_top_at": "Γ", "conduction_bottom_at": "zone-boundary point k = (0, 0.5, 1)", "least_direct_gap_eV": 1.57, "least_direct_gap_at": "zone-boundary point k = (0, 0, 1.5)", "band_gap_with_spin_orbit_eV": null}, "ground_state": {"method": "r²SCAN+rVV10", "program": "dft", "energy_above_hull_meV_per_atom": 47, "band_gap_eV": 0.57, "band_gap_with_spin_orbit_eV": 0.5, "magnetic_order": "ferromagnetic", "kind_of_order_is_decided_in_this_method": false}, "notes_on_the_results": {"notes": ["The valence top is in the minority spin, and the conduction bottom in the other.", "HSE06 with spin–orbit coupling isn't set up here for magnets. The change that the coupling makes in r²SCAN+rVV10 would leave a gap of 1.22 eV, but what it does to this partly filled shell there needn't hold in HSE06.", "The remaining notes are on the crystal's structure and ground state.", "The magnetic order is undecided, since the lowest states are too close to rank with confidence.", "The magnetic order is in doubt, since the runs that ranked the orders may have filled the orbitals differently."]}, "run_times": {"this_property": ["HSE06 single point with band energies (15 atoms, 16 k-points, bands at 4 k-points, spin-polarised): 7.6 min on 16 vCPUs (Intel Xeon).", "HSE06 single point with band energies (15 atoms, 16 k-points, bands at 4 k-points, spin-polarised): 6.0 min on 32 vCPUs (Intel Xeon).", "PBEsol+U single point, 2 runs (15 atoms, 9 k-points, spin-polarised): 26 to 38 s each on 4 vCPUs (Intel Xeon).", "PBEsol+U search for the lowest filling of the orbitals (15 atoms, 9 k-points, spin-polarised, light settings): 40 s on 4 vCPUs (Intel Xeon).", "Together these used 5.3 vCPU-hours."]}}